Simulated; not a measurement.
{"formula": "YScSeS", "space_group": "R3m", "property": "orbital make-up of the electronic states", "method": {"name": "r²SCAN, with Löwdin's projections of the states", "program": "our DFT code", "known_error": "In our tests on 61 crystals, our DFT code and VASP agreed within 0.05 eV on a centre and 1 point on a share nine times in ten, but another choice of orbitals often changes a share by 10 to 60% of itself, and typically moves a centre by 0.1 eV, or by 0.3 for an early metal's d and 0.7 for a metal's p."}, "notes": ["Our DFT code projects the states on free atoms' orbitals, made orthogonal by Löwdin's method, and our own script averages over energy, so counts and shares are approximate.", "A shell's centre is the mean energy of the middle 80% of its filled states, over all its element's atoms, and its marks are the means around their 10% and 90% points. Its count includes its share of the bonds, so a formally empty shell has one too.", "Energies are from the Fermi level, and states are counted down to −17 eV. A shell may have gaps between its marks, so its centre is a mean and needn't be a level. Weight in a distant band can pull a mark far out, and the centre too.", "Densities of states are of both spins, and are converged to about 5%, except beside narrow peaks and in dips. Those at the Fermi level are averaged over about 0.1 eV, so beside a steep edge they take in its tail.", "The rest of the states lies in shells that aren't named, such as most elements' outer s, or in no orbital, as between the atoms. Most metals' empty p shells aren't projected on, so their neighbours' counts and shares take in part of that weight.", "The d shells of Y and Sc are wide enough to take in part of the neighbours' states, so their weight in the filled states and at the Fermi level can be too high.", "These states are calculated without spin–orbit coupling, which would split Se 4p."], "values": {"filled_shells": {"Y 4d": {"electrons_per_atom": 2.2, "centre_eV": null, "lower_mark_eV": null, "upper_mark_eV": -0.7}, "Sc 3d": {"electrons_per_atom": 2.0, "centre_eV": -2.9, "lower_mark_eV": null, "upper_mark_eV": -0.4}, "Se 4p": {"electrons_per_atom": 4.7, "centre_eV": -4.59, "lower_mark_eV": -6.2, "upper_mark_eV": -3.4}, "S 3p": {"electrons_per_atom": 4.6, "centre_eV": -5.77, "lower_mark_eV": -6.8, "upper_mark_eV": -4.4}}, "states_at_the_fermi_level_per_eV_per_atom": 0.14, "mean_states_per_eV_per_atom_in_ranges_from_the_fermi_level": {"−1.5 to 0 eV": 0.32, "−0.3 to 0 eV": 0.13, "0 to 0.3 eV": 0.23, "0 to 1.5 eV": 0.73}, "shares_at_the_fermi_level_percent": {"Sc 3d": 47, "Y 4d": 39, "Se 4p": 3, "S 3p": 2, "the rest": 9}, "states_at_the_fermi_level_per_eV_per_atom_of_its_element": {"Y 4d": 0.21, "Sc 3d": 0.26, "Se 4p": 0.016, "S 3p": 0.014}}, "structure": {"cell": {"a": 3.795, "c": 20.123}, "sites": [["Y", "3a", 0, 0, 0], ["Sc", "3a", 0, 0, 0.1855], ["Se", "3a", 0, 0, 0.4282], ["S", "3a", 0, 0, 0.5895]], "relaxed_in": "r²SCAN", "starting_structure": "a calculated one from the Alexandria database"}, "ground_state": {"method": "r²SCAN", "program": "our DFT code", "energy_above_hull_meV_per_atom": 56, "magnetic_order": "none"}, "notes_on_the_results": {"notes": ["Part of Y 4d lies far down, among the s bands, which pull its lower mark down to −11.8 eV, and can pull its centre too, which comes out at −4.22 eV, so neither is given as a value.", "Part of Sc 3d lies far down, among the s bands, which pull its lower mark down to −8.5 eV, so that isn't given as a value.", "Within 1.5 eV of the Fermi level the density of states, per eV and atom and averaged over about 0.1 eV, is highest (1.15) at +1.45 eV. Within 1.5 eV of the Fermi level it is lowest (0.11) at −0.05 eV.", "The remaining notes are on the crystal's structure and ground state.", "Another structure of this formula, one from our own calculations in space group P6_3mc, lies 51 meV per atom below the crystal."]}, "run_times": {"this_property": ["Our DFT code, r²SCAN single point with density of states (4 atoms, 11×11×11 k-mesh, 20×20×20 k-mesh for the density of states): 17 s on 16 vCPUs (AMD EPYC)."]}}